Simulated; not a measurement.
{"property": "migration barrier of a dopant or an impurity", "host": "GaSb", "host_structure": "zinc-blende", "guest": "Br", "defect": "interstitial Br", "charge": 1, "unpaired_electrons": 0, "choice_of_charge": "A rough first look in r²SCAN tried the charges +1 and −1. This one was taken as the lowest of those over part of the gap. It needn't be the stable one at a given Fermi level.", "definition": "The highest point of the lowest path that was found on which the guest can travel without end in at least one direction, counted from the defect's lowest form (a form is a relaxed local minimum), at a fixed charge and spin. As for diffusion in equilibrium, the path needn't pass through that form, though a guest that starts there has to get out of it first. The guest may take a host atom's site while that atom stays beside it (within 3.3 Å for the lowest form, unless the path has a lower one, and about 4.7 Å on the way, or 0.3 Å more in the larger cell). It leaves out the energy to form the defect, and any trapping at others.", "method": "Plane-wave PAW DFT in our DFT code, on the host's r²SCAN lattice, with the supercell fixed and all atoms free. Forms were relaxed from many starts and joined by climbing-image elastic bands, in r²SCAN at 420 eV, in 64 sites with 2×2×2 k-points. The search then went on from its low forms and hops in 128 sites with one mean-value k-point. In all it took 85 relaxations and 72 bands in r²SCAN. r²SCAN's barrier is from single points on the deciding structures, at 520 eV with 2×2×2 k-points. HSE06's adds to each of those the change from r²SCAN to HSE06 in the 64-site cell, where both relaxed the forms and the bands. HSE06 had no search of its own. The barrier has no spin polarisation. Single points at 420 eV, with the searches' k-points, then tested the lowest form and the highest saddle against r²SCAN's triplet and, if that lay under 2.5 eV above, against a start with opposite spins. Warnings about magnetism can come from those. A charged cell has a uniform background, and no correction, which would nearly cancel in a barrier. There is no zero-point, thermal, spin–orbit or added dispersion term.", "known_errors": "Against measured barriers of interstitials, r²SCAN missed 13 in covalent semiconductors, mostly silicon, by 0.11 eV on average (at worst 0.75 too low); 5 of H, Li and He in TiO₂, SnO₂ and In₂O₃ by 0.42 eV on average (at worst 1.15 too low); and 10 loosely measured ones, most in nitrides, by 0.43 eV on average (at worst 1.15 too low). HSE06 did about as well. None was of a halogen or in HfO₂, ZrO₂ or Al₂O₃, and a measured barrier can include trapping or be along a harder direction. The search can miss a lower form or path. A second one, with other random starts and twice the effort, moved 3 of 97 barriers by over 0.1 eV. VASP, on the same structures, came within 0.02 eV of 18 r²SCAN barriers of closed-shell defects in hosts with a gap, on average, and 0.11 at worst.", "doubts": ["Some of these results are doubtful; see the notes after them."], "migration_barrier_eV": {"r2SCAN": 1.2, "HSE06": 1.22}, "r2SCAN_barrier_is_for_travel": "in all three dimensions, to within about 0.05 eV", "directions": {"about": "These are r²SCAN's as relaxed, and those by extent count from form A. Directions and planes are in the conventional cell, and stand for their equivalents, which together may span more dimensions than one path does. All but the lowest had a lighter search, and so are upper bounds.", "r2SCAN_barriers_by_extent_of_travel_eV": {"in all three dimensions": 1.34}}, "path": {"about": "Structures and energies here are r²SCAN's as relaxed, before the final single points, and energies count from form A. A letter stands for all of a form's copies by symmetry, and a hop may be taken either way. Up to five of the lowest forms are listed, with those on the path. Other atoms than those named may lie well off their sites. A hop's end can differ from its form's energy, since with few k-points the copies do, and since nearly alike structures count as one form.", "forms": {"A": {"r2SCAN_energy_eV": 0.0, "is": "Br between the sites. Nearest to the guest are 1 Ga at 2.44 Å and 1 Sb at 2.61 Å."}, "B": {"r2SCAN_energy_eV": 0.32, "is": "Br between the sites. Nearest to the guest are 1 Ga at 2.45 Å and 1 Sb at 2.59 Å."}, "C": {"r2SCAN_energy_eV": 1.61, "is": "Br between the sites. Nearest to the guest are 4 Ga at 2.68 to 2.77 Å and 6 Sb at 3.17 to 3.23 Å."}}, "hops": [{"hop": 1, "between": ["B", "B"], "largest_moves": "Br by 1.6 Å and Sb by 1.5 Å", "r2SCAN_energies_along_it_eV": [0.32, 0.34, 0.41, 0.6, 1.09, 1.45, 0.91, 0.52, 0.36, 0.32], "is_the_highest": true}, {"hop": 2, "between": ["B", "B"], "largest_moves": "Br by 1.7 Å", "r2SCAN_energies_along_it_eV": [0.32, 0.34, 0.41, 0.48, 0.48, 0.5]}, {"hop": 3, "between": ["B", "A"], "largest_moves": "Ga by 1.5 Å and Br by 1.0 Å", "r2SCAN_energies_along_it_eV": [0.32, 0.4, 0.94, 1.2, 1.04, 0.51, 0.19, 0.14]}], "a_sequence_of_hops_that_repeats": [1, 2, 3], "at_the_highest_saddle": "Nearest to the guest are 1 Sb at 2.56 Å and 2 Ga at 2.65 to 2.66 Å."}, "r2SCAN_as_relaxed_by_sites_in_the_supercell_eV": {"64": 1.17, "128": 1.34, "64, for the larger cell's form and saddle": 1.17}, "structures": {"about": "The cells are the host's r²SCAN ones. The atoms are those within 4.5 Å of the guest, in Å from it, as r²SCAN relaxed them. The saddle needn't lie beside the lowest form.", "space_group": "F-43m (216)", "conventional_cell_ang": [[6.132, 0.0, 0.0], [0.0, 6.132, 0.0], [0.0, 0.0, 6.132]], "supercell_ang": [[0.0, 12.265, 12.265], [12.265, 0.0, 12.265], [12.265, 12.265, 0.0]], "lowest_form": ["Br 0.00 0.00 0.00", "Ga 2.11 -0.85 -0.88", "Sb -0.30 1.85 1.82", "Sb 0.17 -2.16 -2.19", "Ga -1.58 -0.26 2.96", "Ga -1.57 2.98 -0.28", "Sb -2.89 -1.80 1.19", "Sb -2.88 1.22 -1.83", "Ga -1.38 -3.39 -0.37", "Ga -1.38 -0.34 -3.42", "Sb 3.26 -1.93 1.19", "Sb 3.25 1.22 -1.96", "Ga 1.89 2.83 2.80", "Ga -4.46 -0.31 -0.34"], "highest_saddle": ["Br 0.00 0.00 0.00", "Sb 2.55 0.16 0.16", "Ga -0.32 1.99 -1.72", "Ga -0.32 -1.73 1.99", "Sb -1.62 0.14 -3.07", "Sb -1.62 -3.07 0.14", "Ga -3.05 -1.40 -1.40", "Sb -1.57 3.32 0.16", "Sb -1.57 0.16 3.32", "Ga -3.04 1.67 1.67", "Ga 3.37 -1.57 -1.57", "Ga 3.32 1.90 1.91", "Sb 1.54 -2.91 -2.91"]}, "notes_on_the_results": {"doubts": ["The final single points moved r²SCAN's barrier by -0.14 eV, so it depends on the k-points, or on which electronic state a run finds."]}, "warnings_in_any_run_including_those_set_aside": {"cutoff_below_recommended": "The cutoff of 420 eV is below the recommended 500 eV.", "barrier_in_doubt": "The path is highest at an end point, so it has no barrier, to the accuracy of force_tolerance.", "neb_end_point": "The last end point has a residual force of 0.17 eV/Å, so the barrier from this end point is underestimated.", "lost_moment": "An atom or the cell lost its initial magnetic moment."}, "run_times": ["a first look at one charge, with several r²SCAN relaxations side by side, in our DFT code (65 atoms): 1,051 s on 16 vCPUs (AMD EPYC).", "a stretch of the search, which is many r²SCAN relaxations and elastic bands, in our DFT code, 8 runs (65 to 129 atoms): 3,197 to 6,490 s each on 16 vCPUs (AMD EPYC).", "r²SCAN single point, in our DFT code, 2 runs (65 atoms): 70 to 101 s each on 16 vCPUs (AMD EPYC).", "r²SCAN single point, at the higher cutoff and on the finer mesh, in our DFT code, 4 runs (129 atoms): 211 to 310 s each on 16 vCPUs (AMD EPYC, Intel Xeon).", "relaxations in r²SCAN and then in HSE06, in our DFT code (65 atoms): 525 s on 16 vCPUs (AMD EPYC).", "elastic bands in r²SCAN and then in HSE06, with their ends' relaxations, in our DFT code, 3 runs (65 atoms): 852 to 1,288 s each on 32 vCPUs (AMD EPYC).", "HSE06 single point, in our DFT code (65 atoms): 325 s on 16 vCPUs (AMD EPYC).", "r²SCAN single points that test a closed shell against spin-polarised states, in our DFT code (129 atoms): 451 s on 16 vCPUs (AMD EPYC).", "r²SCAN and HSE06 single points that test a closed shell against spin-polarised states, in our DFT code, 2 runs (65 atoms): 2,131 to 2,211 s each on 16 vCPUs (AMD EPYC)."]}